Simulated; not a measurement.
{"what": "The least recoil energy that knocks O off a surface, as in sputtering and in the ion step of plasma atomic layer etching", "surface": "α-cristobalite SiO₂(101) with 4.9 Cl per nm²", "kick": "It's given to the O atom, along the outward normal.", "series": "Other records change the material, its ending, the modifier, its coverage, the kicked atoms or the angle.", "method": "Born–Oppenheimer molecular dynamics in plane-wave PAW DFT, with r²SCAN in VASP, a cutoff of 400 eV and no dipole correction. It has Γ alone, Gaussian smearing of 0.08 eV, whose free energy it follows, and the PAW files Cl, H, O and Si.", "search": "The kicked atoms are given one common velocity, and the rest start still, at 0 K. Velocity Verlet moves them on VASP's forces, with no thermostat and a time step that keeps each move under about 0.1 Å. As bonds stretch, the electrons are solved again from spin-polarised starts, and a lower state is taken. A trial near the threshold then goes back to about where that state became the lower. The energy that it still gains is added to the outward motion of the kicked atoms and their ligands. A trial ends once the leading atom has turned back, or has come clear, with whatever it carries, by 2.5 Å more than the covalent radii's sum and at least 4 Å, or by 0.8 Å less once it's over the whole slab and pulled by under 0.2 eV/Å. One that does neither in 1.6 ps or 700 steps, or that nears the slab's next image, counts as not leaving. One that is clear counts as leaving if it has energy to spare. That is its kinetic energy along the normal, less the binding that remains and the numerical drift of the total energy, of which a hot molecule, or one with atoms that weren't kicked, is charged only its rise's share. The binding comes from the slab and the fragment calculated apart, each neutral and as it stands. Kicks are tried until one that takes it off and one that doesn't lie within 6%. That assumes that a stronger kick never does less, which can fail where the atom runs into others or can take them with it. Where that seemed likely, a weaker kick was tried too.", "limits": "This is one site and one direction, and counts only the first flight. What leaves is taken to be neutral, and the electrons stay in their lowest state that was found. Their total spin is free to change, which a real flight may be too quick for, and would then cost more. There are no vibrations, which would spread the threshold, and no spin–orbit coupling, which would lower it for a heavy open-shell atom. It isn't the ion energy at which sputtering begins, since an ion passes on only part of its energy, and that has to be turned outwards.", "check_against_measurements": "Three thresholds in r²SCAN were checked against electron-beam damage. A threshold's largest part is the energy to free an atom, which was checked by 24 elements' cohesive energies, without zero-point or spin–orbit terms. In r²SCAN those are a mean of 0.36 eV (6%) off, and the differences between elements 0.51 eV (25%), of which 94% have the right sign. The three thresholds meet the marks that were set beforehand, and those differences miss theirs, of 20%. Neither check has a surface of this sort, so it's unchecked.", "slab": "Cl₈H₈O₅₆Si₃₂, over 163 Å². The slab was cut from the bulk crystal, with two sheets of tetrahedra. Its lowest layers are held at the bulk's places, and their cut bonds are capped with H. Its top was annealed with the learned potential PET-MAD-S 1.6, and r²SCAN+rVV10 then chose among several forms. Its lattice is r²SCAN+rVV10's, from our DFT code. Its free atoms were relaxed in r²SCAN in VASP, to a largest force of 0.03 eV/Å.", "threshold_in_r²SCAN": {"eV": 11.0, "between_eV": [10.69, 11.28], "found": "as the middle of those two kicks, to within 2.7%", "the_O_leaves_just_above_it_as": "O", "ratio_to_the_frozen_removal_energy": 1.17}, "the_kicked_atoms": {"about": "In r²SCAN, before the kick. Bonds are judged by distance, up to 1.25 times the covalent radii's sum, but none is counted between a compound's cations, and only one for an H on a non-metal. Bader's charges scatter by about 0.1 e between like atoms.", "kicked_mass_Da": 16.0, "depth_of_the_O_under_the_highest_atom_Å": 1.87, "bonds_to_the_rest_Å": {"O–Si": [1.61, 1.61]}, "Bader_charges_e": {"the_kicked_O": -1.61, "mean_of_the_atoms_that_hold_it": {"Si": 3.21}}, "the_slab's_gap_on_these_k_points_eV": 6.9}, "frozen_removal_energy": {"about": "The energy to take the kicked atoms far away with every atom frozen, theirs and the slab's, as single points on the r²SCAN structure. The slab and the free atoms are each neutral, and each the lowest that a few starting spins led to. The other methods start from r²SCAN's electronic states, and only rVV10 has long-range dispersion. Nothing relaxes, so it's more than a desorption energy.", "eV": {"r²SCAN": 9.39, "r²SCAN+rVV10": 9.45, "PBEsol": 9.56, "RPBE": 8.63, "HSE06": 9.16}, "the_methods": "agree that it costs energy", "spread_eV": 0.93, "spread_%_of_r²SCAN's": 9.9, "moments_in_r²SCAN_μB": {"free O": 2, "the slab that is left": 0.0}}, "trials_in_r²SCAN": [{"kick_eV": 10.69, "outcome": "the O turned back", "after_fs": 60, "steps_calculated": 36, "highest_rise_Å": 2.16, "gained_by_changes_of_spin_state_eV": 0.06, "drift_of_the_total_energy_%_of_the_kick": 0.8}, {"kick_eV": 11.28, "outcome": "O leaves", "after_fs": 153, "steps_calculated": 69, "highest_rise_Å": 4.73, "kinetic_energy_along_the_normal_eV": 0.3, "binding_that_remains_eV": 0.01, "spare_eV": 0.19, "gained_by_changes_of_spin_state_eV": 0.13, "drift_of_the_total_energy_%_of_the_kick": 0.9}, {"kick_eV": 13.44, "outcome": "O leaves", "after_fs": 57, "steps_calculated": 47, "highest_rise_Å": 4.19, "kinetic_energy_along_the_normal_eV": 3.05, "binding_that_remains_eV": 0.06, "spare_eV": 2.92, "gained_by_changes_of_spin_state_eV": 0.38, "drift_of_the_total_energy_%_of_the_kick": 0.6}], "the_slowest_flight_that_left": {"about": "In r²SCAN, after the kick of 11.28 eV. The rise, the kinetic energy and the pull are along the normal, for the centre of mass of the kicked atoms with any ligands that hung on them, less any that have broken away. Their moment is that within the PAW spheres, which hold only part of it.", "columns": ["fs", "rise_Å", "kinetic_energy_eV", "the_cell's_potential_energy_eV", "pull_back_eV_per_Å", "moment_μB"], "rows": [[4.75, 0.54, 9.34, 1.93, 6.26, 0.0], [10.37, 1.06, 5.37, 5.64, 8.1, 0.0], [18.59, 1.58, 2.02, 8.46, 4.1, 0.37], [28.8, 2.01, 1.13, 9.07, 1.68, 1.22], [45.35, 2.52, 0.58, 9.75, 0.47, 1.45], [66.35, 3.02, 0.39, 9.98, 0.33, 1.5], [90.35, 3.51, 0.31, 9.17, 0.01, 1.53], [117.35, 4.04, 0.32, 9.16, 0.0, 1.54], [141.35, 4.5, 0.31, 9.46, 0.03, 1.56]], "hardest_pull_eV_per_Å": 8.1, "at_a_rise_of_Å": 1.06, "as_O_comes_clear": {"angle_from_the_normal_deg": 31, "kinetic_energy_of_its_sideways_motion_eV": 0.11, "kinetic_energy_of_the_slab_eV": 1.49, "largest_move_of_an_atom_of_the_slab_Å": 0.82}}, "least_energy_of_a_particle_that_could_give_the_kick": {"about": "By the kinematics of one elastic head-on collision, from the r²SCAN threshold. They hold only for one direct hit from behind the atom, as by an electron that has crossed a thin foil, and aren't thresholds for a plasma's ions.", "an_ion_eV": {"He": 17.2, "Ne": 11.1, "Ar": 13.4, "Kr": 20.4, "Xe": 28.4}, "an_electron_keV": 74.6}, "tests_of_the_method": {"The frozen removal energy in r²SCAN on a shifted 2×2 mesh": {"eV": 9.39, "difference_eV": 0.01, "difference_%": 0.1}}, "structure": {"about": "In Å, with atoms counted from 0.", "cell": [[12.857, 0.0, 0.0], [-2.052, 12.692, 0.0], [0.0, 0.0, 22.7]], "symbols": ["O", "O", "O", "O", "Si", "Si", "Si", "Si", "O", "O", "O", "O", "Si", "Si", "Si", "Si", "O", "O", "O", "O", "O", "O", "O", "O", "Si", "Si", "Si", "Si", "O", "O", "O", "O", "Si", "Si", "Si", "Si", "O", "O", "O", "O", "O", "O", "O", "O", "O", "O", "O", "O", "O", "O", "O", "O", "Si", "Si", "Si", "Si", "O", "O", "O", "O", "Si", "Si", "Si", "Si", "O", "O", "O", "O", "O", "O", "O", "O", "Si", "Si", "Si", "Si", "O", "O", "O", "O", "Si", "Si", "Si", "Si", "O", "O", "O", "O", "H", "H", "H", "H", "H", "H", "H", "H", "Cl", "Cl", "Cl", "Cl", "Cl", "Cl", "Cl", "Cl"], "positions": [[7.535, 10.621, 3.332], [5.86, 1.102, 3.332], [11.262, 7.448, 3.332], [2.133, 4.275, 3.332], [8.264, 12.061, 3.355], [6.589, 2.542, 3.355], [-0.866, 8.888, 3.355], [2.862, 5.715, 3.355], [9.266, 0.518, 3.774], [5.539, 3.691, 3.774], [10.942, 10.037, 3.774], [1.812, 6.864, 3.774], [3.929, 9.813, 3.843], [2.254, 0.294, 3.843], [7.656, 6.64, 3.843], [11.383, 3.467, 3.843], [5.402, 9.162, 3.898], [1.675, 12.335, 3.898], [9.129, 5.989, 3.898], [0.0, 2.816, 3.898], [4.058, 11.358, 4.29], [2.383, 1.84, 4.29], [7.785, 8.186, 4.29], [11.512, 5.013, 4.29], [6.907, 9.536, 4.345], [5.232, 0.017, 4.345], [10.634, 6.363, 4.345], [1.505, 3.19, 4.345], [9.48, 12.096, 4.414], [7.806, 2.577, 4.414], [0.351, 8.923, 4.414], [4.078, 5.75, 4.414], [9.104, 1.719, 4.848], [5.377, 4.892, 4.848], [10.779, 11.238, 4.849], [1.649, 8.065, 4.848], [2.952, 9.02, 4.863], [-0.775, 12.193, 4.863], [6.679, 5.847, 4.863], [10.406, 2.674, 4.863], [6.923, 10.143, 5.847], [5.248, 0.624, 5.848], [10.651, 6.971, 5.847], [1.52, 3.798, 5.847], [8.923, 1.129, 6.341], [5.195, 4.303, 6.341], [10.598, 10.651, 6.342], [1.468, 7.477, 6.342], [5.699, 8.489, 7.458], [1.973, 11.66, 7.458], [9.425, 5.316, 7.456], [0.297, 2.141, 7.455], [6.445, 9.914, 7.372], [4.771, 0.394, 7.372], [10.172, 6.741, 7.372], [1.042, 3.567, 7.371], [5.424, 11.08, 7.815], [3.748, 1.559, 7.815], [9.15, 7.906, 7.814], [0.02, 4.732, 7.815], [9.573, 1.288, 7.815], [5.845, 4.46, 7.815], [-1.609, 10.807, 7.817], [2.118, 7.633, 7.816], [11.042, 0.623, 7.851], [7.315, 3.796, 7.85], [-0.139, 10.143, 7.85], [3.588, 6.969, 7.85], [2.266, 9.187, 8.228], [-1.462, 12.36, 8.229], [5.993, 6.015, 8.226], [9.721, 2.842, 8.224], [5.072, 7.326, 8.374], [1.345, 10.499, 8.375], [8.8, 4.153, 8.373], [12.527, 0.981, 8.375], [7.701, 9.976, 8.384], [6.026, 0.458, 8.386], [11.427, 6.802, 8.385], [2.297, 3.629, 8.385], [5.254, 12.296, 8.866], [3.579, 2.776, 8.865], [8.981, 9.123, 8.866], [-0.149, 5.949, 8.866], [8.617, 0.539, 8.872], [4.889, 3.711, 8.872], [10.292, 10.056, 8.873], [1.162, 6.883, 8.872], [8.755, 12.333, 2.0], [7.08, 2.814, 2.0], [-0.375, 9.16, 2.0], [3.353, 5.987, 2.0], [3.405, 9.703, 2.474], [1.73, 0.184, 2.474], [7.132, 6.53, 2.474], [10.859, 3.357, 2.474], [5.009, 7.896, 10.31], [1.281, 11.07, 10.311], [8.737, 4.724, 10.309], [12.463, 1.556, 10.309], [4.976, 11.623, 10.742], [3.301, 2.103, 10.741], [8.701, 8.45, 10.741], [-0.427, 5.277, 10.742]], "held_atoms": [0, 1, 2, 3, 4, 5, 6, 7, 8, 9, 10, 11, 12, 13, 14, 15, 16, 17, 18, 19, 20, 21, 22, 23, 24, 25, 26, 27, 28, 29, 30, 31, 88, 89, 90, 91, 92, 93, 94, 95], "kicked_atoms": [84], "direction_of_the_kick": [0, 0, 1], "moves_of_over_0.2_Å_by_the_end_of_the_trial_at_11.28_eV": {"O 40": [0.28, -0.07, 0.0], "O 41": [-0.19, 0.11, -0.08], "O 48": [0.06, 0.14, 0.17], "O 49": [0.44, 0.12, 0.34], "O 50": [0.23, -0.26, 0.19], "O 51": [-0.36, -0.08, 0.04], "Si 52": [0.2, 0.02, -0.01], "Si 53": [0.18, 0.16, -0.01], "Si 54": [0.09, -0.18, 0.07], "Si 55": [-0.18, -0.17, 0.01], "O 56": [0.23, 0.1, -0.27], "O 57": [0.18, 0.11, 0.04], "O 58": [-0.05, -0.32, 0.14], "Si 60": [-0.23, -0.05, 0.07], "O 64": [-0.26, -0.05, 0.4], "O 65": [-0.11, 0.19, 0.15], "O 66": [0.19, 0.53, -0.14], "O 68": [-0.17, 0.04, 0.09], "O 69": [-0.29, -0.09, 0.22], "O 71": [-0.44, -0.19, 0.46], "Si 73": [0.11, 0.18, 0.1], "Si 74": [-0.1, -0.01, 0.21], "Si 75": [-0.2, -0.06, 0.18], "O 76": [0.22, -0.01, -0.05], "O 77": [0.41, 0.34, -0.46], "O 79": [-0.26, -0.34, 0.08], "Si 80": [0.33, 0.25, -0.44], "Si 82": [0.15, -0.14, -0.09], "O 84": [-1.37, 0.03, 4.73], "O 85": [-0.32, 0.34, -0.09], "O 86": [0.29, -0.39, -0.26], "Cl 96": [-0.07, -0.19, 0.14], "Cl 97": [-0.13, -0.08, 0.13], "Cl 98": [-0.16, 0.23, 0.13], "Cl 100": [0.52, 0.52, -0.37], "Cl 101": [0.19, 0.08, -0.01]}}, "run_times": ["r²SCAN relaxation in VASP (104 atoms): 567 s on 32 vCPUs (AMD EPYC).", "single point in VASP (r²SCAN), 6 runs (103 to 104 atoms): 128 to 306 s each on 32 vCPUs (AMD EPYC, Intel Xeon).", "single points of a free atom or molecule in VASP, in several spin states (r²SCAN) (1 atoms): 37 s on 16 vCPUs (AMD EPYC).", "a leg of a r²SCAN trajectory in VASP, 5 runs (104 atoms): 647 to 4,795 s each on 32 vCPUs (AMD EPYC, Intel Xeon).", "single points in VASP (r²SCAN, r²SCAN+rVV10, PBEsol, RPBE), 2 runs (103 to 104 atoms): 102 to 110 s each on 32 vCPUs (AMD EPYC).", "single points of a free atom or molecule in VASP, in several spin states (r²SCAN, r²SCAN+rVV10, PBEsol, RPBE) (1 atoms): 45 s on 16 vCPUs (AMD EPYC).", "r²SCAN single point in VASP, with Bader's charges by critic2 (104 atoms): 224 s on 32 vCPUs (Intel Xeon).", "single points in VASP (r²SCAN, HSE06), 2 runs (103 to 104 atoms): 625 to 643 s each on 32 vCPUs (AMD EPYC, Intel Xeon).", "single points of a free atom or molecule in VASP, in several spin states (r²SCAN, HSE06) (1 atoms): 55 s on 16 vCPUs (AMD EPYC)."]}